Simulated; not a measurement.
{"formula": "Mg2WO5", "space_group": "Cmcm", "property": "surface energy and band edges", "of": {"face": "(0 1 0)", "termination": "2 O, with 2 Mg at 0.99 Å beneath it as cut"}, "method": {"name": "r²SCAN on a slab, with HSE06 for the band edges that are marked so", "program": "dft", "known_error": "In our tests on ten faces, ionisation energies were on average 0.4 eV off in HSE06 and 0.8 in r²SCAN, and up to 1.1 and 1.7 too low (MgO), and seven faces' affinities 0.3 and 0.4 eV off on average, and up to 0.9 and 1.2; the surface energy is untested."}, "notes": ["The cut breaks 10.5 Mg–O (2.00 Å) bonds per nm², for the two new faces together.", "The slab is bare and stoichiometric. A learned potential (PET-OMat) chose its cut and starting positions, from which r²SCAN relaxed it, with its middle held. A reconstruction may have been missed.", "The values leave out spin–orbit coupling.", "The remaining notes are on the crystal's structure and ground state.", "The gap in r²SCAN is typically 20 to 30% too narrow, by our tests."], "values": {"surface_energy_J_per_m2": 0.75, "ionisation_energy_eV": 7.39, "electron_affinity_eV": 4.54, "ionisation_energy_hse06_eV": 8.21, "electron_affinity_hse06_eV": 4.3, "gap_at_face_eV": 2.85, "tensile_surface_stress_averaged_over_directions_N_per_m": 1.0, "outer_atoms_move_out_from_slab_middle_A": {"O": 0.03}}, "structure": {"cell": {"a": 3.804, "b": 10.061, "c": 10.006}, "sites": [["Mg", "8f", 0, 0.1426, 0.0576], ["W", "4c", 0, 0.8223, 0.25], ["O", "4c", 0, 0.2838, 0.25], ["O", "8f", 0, 0.0446, 0.6243], ["O", "8f", 0, 0.2995, 0.5947]], "relaxed_in": "r²SCAN", "starting_structure": "a calculated one from the Alexandria database", "slab": {"atoms": 64, "thickness_A": 20.1, "surface_cell": {"a": 3.8, "b": 10.01, "gamma": 90.0}}}, "ground_state": {"method": "r²SCAN", "program": "dft", "energy_above_hull_meV_per_atom": 74, "magnetic_order": "none"}, "run_times": {"this_property": ["The learned potential PET-OMat, first guess at the structure, which DFT may not use (16 atoms): 11 s on 4 vCPUs (Intel Xeon).", "The learned potential PET-OMat, screening and relaxations of candidate slabs, 3 runs (at most 128 atoms): from 1.7 min (1 face) to 12 min (14 faces) on 16 vCPUs, summing to 16 min.", "r²SCAN relaxation in a fixed cell (32 atoms, 15 k-points, cell with vacuum, 7 steps): 24 s on 4 vCPUs (AMD EPYC 9R45).", "r²SCAN relaxation in a fixed cell, 5 runs (cell with vacuum): from 19 s (48 atoms, 10 k-points, 6 steps) to 1.9 min (144 atoms, 4 k-points, 7 steps) on 16 vCPUs (AMD EPYC), summing to 4.0 min.", "r²SCAN single point, 6 runs (cell with vacuum): from 12 s (32 atoms, 36 k-points) to 54 s (144 atoms, 4 k-points) on 16 vCPUs (AMD EPYC), summing to 3.0 min.", "r²SCAN single point, 6 runs: from 13 s (16 atoms, 60 k-points) to 47 s (48 atoms, 12 k-points, cell with vacuum) on 4 vCPUs, summing to 2.5 min.", "r²SCAN single point with band energies, 3 runs (cell with vacuum): from 37 s (48 atoms, 36 k-points, bands at 43 k-points) to 2.5 min (144 atoms, 4 k-points, bands at 12 k-points) on 16 vCPUs (AMD EPYC), summing to 4.1 min.", "r²SCAN single point with band energies, 2 runs (16 atoms, bands at 1 k-point): 10 s (81 k-points) and 10 s (48 k-points) on 4 vCPUs (AMD EPYC).", "HSE06 single point with band energies (16 atoms, 81 k-points, bands at 1 k-point): 35 s on 16 vCPUs (AMD EPYC).", "HSE06 single point, 2 runs (cell with vacuum): 4.1 min (32 atoms, 16 k-points) and 11 min (48 atoms, 8 k-points) on 16 vCPUs (AMD EPYC).", "HSE06 single point (96 atoms, 4 k-points, cell with vacuum): 32 min on 32 vCPUs (AMD EPYC).", "Together these used 29 vCPU-hours.", "These runs were for 3 cuts of its faces together."]}}